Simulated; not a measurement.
{"formula": "Sc6IrZn3", "space_group": "P2_1/m", "property": "relaxed structure and formation energy", "method": {"name": "r²SCAN", "program": "dft", "known_error": "On alloys and other crystals with few anions or none in our tests, it missed measured formation enthalpies by 0.05 eV per atom and volumes by 1.5% on average. Its competing phases and elements may have used any of our builds. Put on one zero, their energies agreed within 0.13 meV per atom in nine of ten, but about one magnetic run in fifty ended in another state."}, "notes": ["A learned potential took the relaxation's first steps, and DFT finished it. No distortion of lower symmetry was looked for, except any that an order of spins or orbitals brings, so the crystal may be unstable against one.", "The values with spin–orbit coupling rest on a further run, with no atom moved and the spins started along c. All the others leave it out.", "The hull is built from a list of measured and predicted phases of these elements, in the same method. Most of those were relaxed by a learned potential and then loosely by DFT, which in a few left the potential's cell as it was.", "In our tests the cohesive energies of 22 transition metals missed by 0.4 eV per atom on average, and a compound carries its elements' errors in proportion.", "The states at the Fermi level are averaged over about 0.1 eV.", "A label such as Sc1 counts that element's sites, in the structure's order.", "The formation energy is relative to hcp Sc (ferromagnetic in r²SCAN, unlike the real metal; the moments lower that metal by about 40 meV per Sc atom), fcc Ir and hcp Zn.", "Our list of phases has no other structure of this formula, so none was compared."], "caution": "Some of these results are doubtful; see the notes after them.", "values": {"formation_energy_eV_per_atom": -0.47, "energy_above_hull_meV_per_atom": 56, "cohesive_energy_eV_per_atom": 4.04, "band_gap_eV": 0.0, "states_at_fermi_level_per_eV_per_atom": 0.6, "unenhanced_sommerfeld_coefficient_mJ_per_K2_per_mol_of_atoms": 1.42, "density_g_per_cm3": 5.69, "volume_Å3_per_atom": 19.2, "magnetic_order": "ferromagnetic", "kind_of_order_is_decided_in_this_method": false, "net_moment_μB_per_formula_unit": 0.63, "formation_energy_with_spin_orbit_eV_per_atom": -0.468, "band_gap_with_spin_orbit_eV": 0.0, "states_at_fermi_level_with_spin_orbit_per_eV_per_atom": 0.6, "dimensions_of_bonding": 3, "is_polar": false, "nearest_neighbours_Å": {"Sc–Ir": 2.67, "Sc–Zn": 2.75}, "neighbours": {"Sc1": "7 Zn at 2.75 to 3.11 Å and 5 Sc at 3.11 to 3.27 Å [anticuboctahedron]", "Sc2": "3 Ir (1 at 2.80 and 2 at 2.86 Å), 4 Zn (1 at 2.83, 1 at 3.02 and 2 at 3.14 Å) and 7 Sc at 3.17 to 3.43 Å", "Sc3": "4 Zn (1 at 2.97, 2 at 2.98 and 1 at 3.27 Å) and 8 Sc at 3.02 to 3.33 Å", "Sc4": "1 Ir at 2.67 Å, 4 Zn (1 at 2.80, 2 at 2.88 and 1 at 3.34 Å) and 7 Sc (6 at 3.02 to 3.15 and 1 at 3.63 Å)", "Sc5": "3 Ir (1 at 2.72 and 2 at 2.85 Å), 4 Zn (1 at 2.89, 2 at 3.10 and 1 at 3.49 Å) and 7 Sc at 3.15 to 3.27 Å", "Sc6": "1 Ir at 2.71 Å, 5 Zn at 2.77 to 3.01 Å and 6 Sc at 3.13 to 3.63 Å", "Ir": "8 Sc at 2.67 to 2.86 Å [cube]", "Zn1": "8 Sc at 2.75 to 3.10 Å and 3 Zn (2 at 3.02 and 1 at 3.05 Å)", "Zn2": "11 Sc at 2.88 to 3.49 Å and 1 Zn at 3.05 Å [anticuboctahedron]", "Zn3": "9 Sc at 2.77 to 3.27 Å and 2 Zn at 3.02 Å"}, "shortest_distances_of_other_pairs_Å": {"Ir–Ir": 3.33, "Ir–Zn": 3.59}, "lowest_mixture_of_other_formulas": [{"formula": "ScZn", "space_group": "Pm-3m", "share_of_atoms": 0.55, "formation_energy_eV_per_atom": -0.407, "structure_is_from": "the Materials Project"}, {"formula": "Sc11Ir4", "space_group": "Fm-3m", "share_of_atoms": 0.375, "formation_energy_eV_per_atom": -0.746, "structure_is_from": "the Materials Project"}, {"formula": "Sc2Zn", "space_group": "Pnma", "share_of_atoms": 0.075, "formation_energy_eV_per_atom": -0.295, "structure_is_from": "OQMD"}], "energy_above_that_mixture_meV_per_atom": 56}, "structure": {"cell": {"a": 8.257, "b": 4.729, "c": 10.356, "beta": 108.25}, "sites": [["Sc", "2e", 0.0307, 0.25, 0.4103], ["Sc", "2e", 0.2635, 0.25, 0.0012], ["Sc", "2e", 0.3735, 0.25, 0.3392], ["Sc", "2e", 0.3852, 0.25, 0.6335], ["Sc", "2e", 0.6562, 0.25, 0.1777], ["Sc", "2e", 0.8329, 0.25, 0.8333], ["Ir", "2e", 0.5421, 0.25, 0.9016], ["Zn", "2e", 0.0944, 0.25, 0.7178], ["Zn", "2e", 0.7278, 0.25, 0.528], ["Zn", "2e", 0.9829, 0.25, 0.1303]], "relaxed_in": "r²SCAN", "before_relaxation": {"source": "a calculated one from the Alexandria database", "space_group": "P2_1/m", "cell": {"a": 8.305, "b": 4.745, "c": 10.389, "beta": 108.12}, "sites": [["Sc", "2e", 0.0318, 0.25, 0.4093], ["Sc", "2e", 0.2635, 0.25, 0.0027], ["Sc", "2e", 0.3745, 0.25, 0.3393], ["Sc", "2e", 0.3863, 0.25, 0.6329], ["Sc", "2e", 0.655, 0.25, 0.1781], ["Sc", "2e", 0.8325, 0.25, 0.8304], ["Ir", "2e", 0.5431, 0.25, 0.9012], ["Zn", "2e", 0.0982, 0.25, 0.7183], ["Zn", "2e", 0.7279, 0.25, 0.5272], ["Zn", "2e", 0.9806, 0.25, 0.1269]]}}, "notes_on_the_results": {"notes": ["The magnetic order is undecided, since the lowest states are too close to rank with confidence. DFT often gives a metal weak moments that the real one lacks, so this one's may not be real."]}, "run_times": {"relaxation_and_ground_state": ["The learned potential PET-MAD, first guess at the structure, which DFT may not use (20 atoms): 13 s on 4 vCPUs (AMD EPYC).", "r²SCAN single point (20 atoms, 30 k-points, spin-polarised): 59 s on 4 vCPUs (Intel Xeon).", "r²SCAN single point, 14 runs: from 13 s (20 atoms, 96 k-points, light settings) to 2.2 min (40 atoms, 48 k-points, spin-polarised, light settings) on 16 vCPUs, summing to 14 min.", "r²SCAN relaxation, 2 runs (20 atoms, 96 k-points): 40 s (5 steps) and 1.8 min (spin-polarised, 6 steps) on 16 vCPUs (Intel Xeon).", "r²SCAN single point with band energies (20 atoms, 240 k-points, bands at 191 k-points, spin-polarised): 2.8 min on 16 vCPUs (Intel Xeon).", "r²SCAN single point with density of states (20 atoms, 50 k-points, 400-point k-mesh for the density of states, spin-polarised): 72 s on 16 vCPUs (Intel Xeon).", "r²SCAN+SOC single point with density of states (20 atoms, 50 k-points, 400-point k-mesh for the density of states): 3.0 min on 16 vCPUs (Intel Xeon).", "Together these used 6.5 vCPU-hours."]}}